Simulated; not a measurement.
{"property": "core-level binding energies and their shifts (XPS)", "surface": "bare wurtzite ZnO(10-10)", "species": "What this step leaves on the surface.", "step": "Dissociative adsorption, on bare wurtzite ZnO(10-10): Sn(NMe₂)₄ dissociates at its bond to NMe₂", "equation": "Sn(NMe₂)₄ → Sn(NMe₂)₃* + NMe₂*", "notation": "A star marks what is bound to the surface. NMe₂ is dimethylamido.", "molecules": ["Sn(NMe₂)₄, tetrakis(dimethylamido)tin (TDMASn)"], "structure_from": "r²SCAN+rVV10 in our DFT code relaxed it, after a search with a learned potential. In that functional the step's energy is -3.93 eV, where a negative one is downhill. That doesn't show that the step occurs, and the product may have lower forms.", "series": ["Core levels after a step on several surfaces: Sn(NMe₂)₄ dissociates at its bond to NMe₂, changing the surface", "Core levels after a step on bare wurtzite ZnO(10-10): M(NMe₂)₄ dissociates at its bond to NMe₂, changing the central atom M"], "slab": "The slab was cut from the bulk crystal, with 4 bilayers, of which the lowest 2 are held. Its back is bare and relaxed. Here its cell has 64 Zn, 64 O, Sn, 8 C, 4 N and 24 H in all, on 1.34 nm², which makes 0.75 of the added species per nm².", "definition": "A binding energy is the energy that takes one electron out of that atom's core shell, with the other electrons relaxed and the nuclei held, as in the main line of an X-ray photoelectron spectrum (XPS). It counts from the clean face's vacuum level, with the substrate's own lines held where they are on the clean face, as spectra are aligned in practice. A measured spectrum counts from the sample's Fermi level, and so lies several eV lower, so it's the distances between the lines here, the substrate's included, that compare with one. A shift is this line less the other, so that a positive one is a higher binding energy. Its initial-state part is the change in the depth of the shell's Kohn–Sham level without a hole, and its final-state part is the rest, which is negative where the hole is better screened. Satellites, multiplets and vibrations are left out.", "method": "Plane-wave PAW DFT in VASP 6.6.1, in r²SCAN, HSE06 and PBEsol, all on that one structure, with a cutoff of 450 eV, real-space projectors, Gaussian smearing of 0.05 eV, the Γ point, and the Coulomb kernel cut off across the vacuum. The PAW files are Zn, O, Sn_d, C, N_GW and H. Each energy is the difference of two self-consistent total energies, with and without the hole (ΔSCF). The hole is spherical and has no spin, and the rest of the core is frozen. The runs have no spin. The electron leaves the slab. Our own classical correction turns the thin slab, with a hole in every cell, into a thick solid with one hole. It treats the hole as a charge in a layered dielectric (after Komsa and Pasquarello, Phys. Rev. Lett. 110, 095505, 2013), whose permittivity is the slab's own answer to a field in r²SCAN. With a hole the bands' fillings are held, with few or no empty bands, so VASP's warnings of too few bands and of their order are expected. The energy is minimised until a step gains under 3 meV, or for at most 16 steps (twice, if those still gain over 30), in PBEsol from the ground state's orbitals, and then in each other functional from the last one's. That aims at the state which grows out of the ground state, though where the hole pulls an empty level down, electrons can drift into it. Charges are Bader's, from critic2, and count the hole's own. They're only a rough guide to a shift, since a hole makes its atom's basin swell, and the border between two atoms of one element moves easily. So a species' gain of Bader electrons overstates what the hole draws from the slab, most of all where its atom is bonded to the surface. A bond here is a distance within about 0.4 Å of the sum of two covalent radii.", "scale": "The calculation gives only differences, so each functional is made to match one measured line of each element, which no shift depends on: Sn 3d5/2 at 484.9 eV from the Fermi level in white tin (as given by the X-Ray Data Booklet), with HSE06 made to match r²SCAN on SnMe4 gas instead; N 1s at 405.52 eV in NH3 gas (as given by Jana and Herbert, 2023); C 1s at 290.84 eV in CH4 gas (as given by Wang and Chong, 2025); Zn 2p3/2 at 1021.8 eV from the Fermi level in zinc (as given by the X-Ray Data Booklet), with HSE06 made to match r²SCAN on ZnMe2 gas instead; O 1s at 539.9 eV in H2O gas (as given by Ozaki et al., 2016). ", "known_errors": "Our lab check was on OH, water and small molecules on oxides, half of them on TiO₂. r²SCAN missed 14 measured shifts between two lines of one element in one sample by 0.30 eV on average, or 11% of their mean size (HSE06 by 0.31 eV and PBEsol by 0.29 eV), and by 1.1 at most, and had the right sign in 14 of the 14 of 0.2 eV or more. It missed 4 distances between lines of unlike elements by 0.34 eV on average, or 0.16% (HSE06 by 0.26 eV and PBEsol by 0.53 eV), and by 0.5 at most. That met our own marks. It had no case like this one, with such a species on this sort of substrate, so these values' errors may be larger. The scale of Sn and Zn is set in a metallic crystal, and carries over to other materials less well. On such scales r²SCAN's binding energies of gases were off from measurements by -0.1 to +0.1 eV for Sn, -1.2 to -0.3 eV for Ti, -1.1 to -0.3 eV for Cr, +0.3 to +0.4 eV for Fe and +0.2 to +0.9 eV for Co (at most 0.3%), and no other element was tested. A distance between such a line and another element's has that error too, and shifts between like compounds should be surer. On the molecules by which we chose the PAW files, r²SCAN's shifts differed on average from those of all-electron PySCF, whose whole core relaxes, by 0.03 eV for Sn (1%; 5 molecules; 0.17 eV in the final-state part alone), 0.04 eV for N (1%; 8 molecules; 0.02 eV in the final-state part alone), 0.05 eV for C (1%; 10 molecules; 0.03 eV in the final-state part alone), 0.14 eV for Zn (6%; 3 molecules; 0.29 eV in the final-state part alone) and 0.03 eV for O (2%; 8 molecules; 0.05 eV in the final-state part alone). In tests on a few insulators and semiconductors, a line moved by 0.03 eV on average and 0.16 at most with the holes twice as far apart, at the same coverage (21 holes, in PBEsol); by 0.03 eV on average and 0.10 at most with a thicker slab (9 holes, in PBEsol); by 0.01 eV on average and 0.08 at most with a finer k-mesh (15 holes, in PBEsol); by 0.03 eV on average and 0.13 at most with a cutoff of 600 eV and exact projectors (9 holes, in r²SCAN). Between our thin slabs of one compound, the distance of the substrate's own lines from each other varies by up to about 0.4 eV (0.7 in SrTiO₃). No shift of a surface species from a free molecule was checked against measurements, and such a one also has the error of the face's vacuum level. The lines are for this coverage, and include the field of the species in the other cells. In three PBEsol tests outside metals, a quarter of the coverage moved a line by 0.14 to 0.37 eV, or 14 to 27% of the species' change to the vacuum level. A line also depends on its structure: bonds 0.02 Å shorter moved one molecule's Hf 4f by 0.22 eV.", "substrate": {"about": "Its own lines are of a hole on one atom near the clean slab's middle, which is only 5 Å under its outermost atoms, moved by their initial-state shifts to the mean of that element's atoms there.", "binding_energy_eV": {"Zn 2p3/2": {"r²SCAN": 1026.1, "HSE06": 1026.16, "PBEsol": 1026.03}, "O 1s": {"r²SCAN": 535.47, "HSE06": 535.37, "PBEsol": 535.62}}, "electronic_permittivity_in_the_slab's_middle_in_r²SCAN": 4.6, "change_of_the_vacuum_level_from_the_clean_face's_in_r²SCAN_eV": -1.11}, "lines": [{"line": "Sn 3d5/2", "atom": "Sn1", "which_is": "Sn in C6H18N3Sn, bonded to 3 N, and to 2 O of the surface", "atoms_like_it_with_itself": 1, "bond_lengths_ang": {"N": [2.05, 2.18, 2.21], "surface O": [2.09, 2.09]}, "height_over_the_clean_face's_outermost_heavy_atom_ang": 1.6, "binding_energy_eV": {"r²SCAN": 492.11, "HSE06": 492.32, "PBEsol": 491.84}, "shifts": [{"from": "free Sn(NMe2)4's Sn bonded to 4 N", "eV": {"r²SCAN": 0.63, "HSE06": 0.73, "PBEsol": 0.51}, "initial-state_part_in_r²SCAN_eV": 1.79, "final-state_part_in_r²SCAN_eV": -1.16}], "in_r²SCAN": {"bader_charge_without_and_with_the_hole_e": [2.2, 2.38], "species'_gain_of_bader_electrons_with_the_hole": 0.36, "correction_for_the_hole's_images_already_included_eV": 2.7}}, {"line": "N 1s", "atom": "N2", "which_is": "N in C2H6N, bonded to 2 C, and to 2 Zn of the surface", "atoms_like_it_with_itself": 1, "bond_lengths_ang": {"C": [1.46, 1.47], "surface Zn": [2.06, 2.07]}, "height_over_the_clean_face's_outermost_heavy_atom_ang": 1.6, "binding_energy_eV": {"r²SCAN": 403.0, "HSE06": 403.01, "PBEsol": 403.22}, "shifts": [{"from": "free Sn(NMe2)4's N bonded to 2 C and Sn", "eV": {"r²SCAN": -0.38, "HSE06": -0.43, "PBEsol": -0.33}, "initial-state_part_in_r²SCAN_eV": 0.92, "final-state_part_in_r²SCAN_eV": -1.3}], "in_r²SCAN": {"bader_charge_without_and_with_the_hole_e": [-1.19, -1.18], "species'_gain_of_bader_electrons_with_the_hole": 0.36, "correction_for_the_hole's_images_already_included_eV": 2.69}}, {"line": "C 1s", "atom": "C3", "which_is": "C in C6H18N3Sn, bonded to 3 H and N", "atoms_like_it_with_itself": 6, "bond_lengths_ang": {"H": [1.09, 1.1, 1.1], "N": [1.44]}, "height_over_the_clean_face's_outermost_heavy_atom_ang": 4.5, "binding_energy_eV": {"r²SCAN": 291.32, "HSE06": 291.4, "PBEsol": 291.25}, "shifts": [{"from": "free Sn(NMe2)4's C bonded to 3 H and N", "eV": {"r²SCAN": 0.36, "HSE06": 0.41, "PBEsol": 0.3}, "initial-state_part_in_r²SCAN_eV": 1.33, "final-state_part_in_r²SCAN_eV": -0.97}], "in_r²SCAN": {"bader_charge_without_and_with_the_hole_e": [0.42, -0.74], "species'_gain_of_bader_electrons_with_the_hole": 0.21, "range_of_the_like_atoms'_initial-state_shifts_from_this_one_eV": [-0.24, 0.24], "correction_for_the_hole's_images_already_included_eV": 3.05}}, {"line": "N 1s", "atom": "N4", "which_is": "N in C6H18N3Sn, bonded to 2 C and Sn, and to Zn of the surface", "atoms_like_it_with_itself": 2, "bond_lengths_ang": {"C": [1.47, 1.48], "Sn": [2.21], "surface Zn": [2.05]}, "height_over_the_clean_face's_outermost_heavy_atom_ang": 1.7, "binding_energy_eV": {"r²SCAN": 404.04, "HSE06": 404.17, "PBEsol": 404.13}, "shifts": [{"from": "free Sn(NMe2)4's N bonded to 2 C and Sn", "eV": {"r²SCAN": 0.66, "HSE06": 0.73, "PBEsol": 0.59}, "initial-state_part_in_r²SCAN_eV": 2.0, "final-state_part_in_r²SCAN_eV": -1.34}], "in_r²SCAN": {"bader_charge_without_and_with_the_hole_e": [-1.22, -1.19], "species'_gain_of_bader_electrons_with_the_hole": 0.28, "range_of_the_like_atoms'_initial-state_shifts_from_this_one_eV": [0.0, 0.1], "correction_for_the_hole's_images_already_included_eV": 2.75}}, {"line": "N 1s", "atom": "N5", "which_is": "N in C6H18N3Sn, bonded to 2 C and Sn", "atoms_like_it_with_itself": 1, "bond_lengths_ang": {"C": [1.44, 1.45], "Sn": [2.05]}, "height_over_the_clean_face's_outermost_heavy_atom_ang": 3.2, "binding_energy_eV": {"r²SCAN": 403.4, "HSE06": 403.5, "PBEsol": 403.51}, "shifts": [{"from": "free Sn(NMe2)4's N bonded to 2 C and Sn", "eV": {"r²SCAN": 0.02, "HSE06": 0.05, "PBEsol": -0.04}, "initial-state_part_in_r²SCAN_eV": 1.07, "final-state_part_in_r²SCAN_eV": -1.05}], "in_r²SCAN": {"bader_charge_without_and_with_the_hole_e": [-1.28, -1.2], "species'_gain_of_bader_electrons_with_the_hole": 0.25, "correction_for_the_hole's_images_already_included_eV": 2.89}}, {"line": "C 1s", "atom": "C6", "which_is": "C in C2H6N, bonded to 3 H and N", "atoms_like_it_with_itself": 2, "bond_lengths_ang": {"H": [1.09, 1.1, 1.1], "N": [1.47]}, "height_over_the_clean_face's_outermost_heavy_atom_ang": 2.3, "binding_energy_eV": {"r²SCAN": 290.1, "HSE06": 290.12, "PBEsol": 290.09}, "shifts": [{"from": "free Sn(NMe2)4's C bonded to 3 H and N", "eV": {"r²SCAN": -0.86, "HSE06": -0.86, "PBEsol": -0.86}, "initial-state_part_in_r²SCAN_eV": 0.32, "final-state_part_in_r²SCAN_eV": -1.18}], "in_r²SCAN": {"bader_charge_without_and_with_the_hole_e": [0.3, -0.77], "species'_gain_of_bader_electrons_with_the_hole": 0.21, "correction_for_the_hole's_images_already_included_eV": 2.76}}, {"line": "Zn 2p3/2", "atom": "Zn7", "which_is": "surface Zn bonded to 3 O, and to N of the species", "atoms_like_it_with_itself": 2, "bond_lengths_ang": {"O": [1.94, 2.01, 2.02], "species N": [2.06]}, "height_over_the_clean_face's_outermost_heavy_atom_ang": 0.1, "binding_energy_eV": {"r²SCAN": 1026.02, "HSE06": 1026.08, "PBEsol": 1025.96}, "shifts": [{"from": "the substrate's own line", "eV": {"r²SCAN": -0.08, "HSE06": -0.08, "PBEsol": -0.07}, "initial-state_part_in_r²SCAN_eV": -0.04, "final-state_part_in_r²SCAN_eV": -0.04}], "in_r²SCAN": {"bader_charge_without_and_with_the_hole_e": [1.24, 1.79], "range_of_the_like_atoms'_initial-state_shifts_from_this_one_eV": [0.0, 0.16], "correction_for_the_hole's_images_already_included_eV": 2.55}}, {"line": "Zn 2p3/2", "atom": "Zn8", "which_is": "surface Zn bonded to 3 O, and to N of the species", "atoms_like_it_with_itself": 2, "bond_lengths_ang": {"O": [1.94, 1.94, 2.03], "species N": [2.08]}, "height_over_the_clean_face's_outermost_heavy_atom_ang": -0.1, "binding_energy_eV": {"r²SCAN": 1026.67, "HSE06": 1026.76, "PBEsol": 1026.54}, "shifts": [{"from": "the substrate's own line", "eV": {"r²SCAN": 0.56, "HSE06": 0.6, "PBEsol": 0.51}, "initial-state_part_in_r²SCAN_eV": 0.61, "final-state_part_in_r²SCAN_eV": -0.05}], "in_r²SCAN": {"bader_charge_without_and_with_the_hole_e": [1.25, 1.81], "correction_for_the_hole's_images_already_included_eV": 2.56}}, {"line": "O 1s", "atom": "O9", "which_is": "surface O bonded to 3 Zn, and to Sn of the species", "atoms_like_it_with_itself": 1, "bond_lengths_ang": {"Zn": [1.99, 2.0, 2.03], "species Sn": [2.09]}, "height_over_the_clean_face's_outermost_heavy_atom_ang": -0.1, "binding_energy_eV": {"r²SCAN": 535.54, "HSE06": 535.49, "PBEsol": 535.63}, "shifts": [{"from": "the substrate's own line", "eV": {"r²SCAN": 0.07, "HSE06": 0.12, "PBEsol": 0.02}, "initial-state_part_in_r²SCAN_eV": 0.05, "final-state_part_in_r²SCAN_eV": 0.02}], "in_r²SCAN": {"bader_charge_without_and_with_the_hole_e": [-1.28, -0.81], "correction_for_the_hole's_images_already_included_eV": 2.57}}, {"line": "O 1s", "atom": "O10", "which_is": "surface O bonded to 3 Zn, and to Sn of the species", "atoms_like_it_with_itself": 1, "bond_lengths_ang": {"Zn": [2.01, 2.13, 2.2], "species Sn": [2.09]}, "height_over_the_clean_face's_outermost_heavy_atom_ang": 0.2, "binding_energy_eV": {"r²SCAN": 535.68, "HSE06": 535.66, "PBEsol": 535.75}, "shifts": [{"from": "the substrate's own line", "eV": {"r²SCAN": 0.21, "HSE06": 0.29, "PBEsol": 0.14}, "initial-state_part_in_r²SCAN_eV": 0.4, "final-state_part_in_r²SCAN_eV": -0.19}], "in_r²SCAN": {"bader_charge_without_and_with_the_hole_e": [-1.28, -0.82], "correction_for_the_hole's_images_already_included_eV": 2.58}}], "agreement_of_the_functionals": {"shifts_whose_sign_they_agree_on": 7, "shifts_whose_sign_they_disagree_on": 0, "other_shifts_within_0.1_eV_of_zero_in_one_or_more": 3, "their_mean_span": "0.10 eV, or 27% of the shifts' mean size"}, "clean_face's_top_atoms'_binding_energies_in_r²SCAN_eV": ["O bonded to 3 Zn, 0.0 Å deep: 534.74", "Zn bonded to 3 O, 0.3 Å deep: 1026.92", "Zn bonded to 4 O, 0.8 Å deep: 1025.75", "O bonded to 4 Zn, 1.0 Å deep: 535.83"], "structure": {"about": "In Å, with z along the outward normal. The atoms with lines are numbered, and the rest of the species and the slab's nearest atoms follow.", "cell_ang": [[12.903, 0.0, 0.0], [0.0, 10.392, 0.0], [0.0, 0.0, 25.0]], "atoms": ["Sn1 0.00 0.00 0.00", "N2 3.59 -2.66 0.03", "C3 0.56 -0.04 2.98", "N4 -1.09 1.91 0.19", "N5 1.14 0.19 1.69", "C6 3.57 -3.95 0.74", "Zn7 4.97 -2.35 -1.46", "Zn8 -1.22 -2.29 -1.62", "O9 -1.19 -0.27 -1.70", "O10 1.60 -0.31 -1.31", "C -2.44 1.65 0.74", "C -0.41 2.87 1.07", "H -3.00 2.58 0.79", "H -2.39 1.23 1.75", "H -2.99 0.95 0.10", "H 0.57 3.14 0.66", "H -0.27 2.48 2.08", "H -1.00 3.79 1.12", "C 3.77 -1.62 1.04", "H 3.86 -0.65 0.55", "H 4.69 -1.79 1.61", "H 2.93 -1.59 1.75", "H 2.78 -3.96 1.51", "H 3.38 -4.78 0.06", "H 4.52 -4.12 1.25", "C -2.22 -1.95 1.02", "N -0.89 -1.95 0.41", "C -0.02 -2.93 1.07", "H -2.20 -1.67 2.08", "H -2.89 -1.26 0.49", "H -2.65 -2.96 0.96", "H 0.02 -2.77 2.16", "H 1.01 -2.85 0.70", "H -0.38 -3.94 0.87", "C 2.26 1.11 1.75", "H 2.65 1.31 0.74", "H 3.08 0.68 2.33", "H 1.99 2.08 2.21", "H -0.34 -0.67 2.91", "H 0.27 0.88 3.51", "H 1.27 -0.57 3.64", "O -2.85 -2.94 -2.44", "O 0.45 -2.90 -2.39", "O 5.07 -0.42 -1.56", "Zn -2.95 0.27 -2.45", "Zn 0.39 0.30 -2.80", "O 3.49 -2.96 -2.69", "O 6.66 -2.95 -2.39", "Zn -1.28 2.89 -1.60", "Zn 2.12 -2.37 -1.39", "Zn 3.48 0.18 -2.35", "O 1.94 4.88 -1.57", "Zn 3.54 -4.88 -2.48", "O 5.11 -5.60 -1.62", "O 8.40 -0.39 -1.54", "O -1.28 4.80 -1.57", "O -2.91 2.23 -2.52", "Zn 1.92 3.09 -1.97", "O 0.34 2.23 -2.58", "Zn 8.35 -2.22 -1.90", "Zn 0.30 5.50 -2.36", "Zn 0.36 -2.44 -4.33", "O -2.92 -0.39 -4.32", "O 0.31 -0.46 -4.50", "Zn 6.71 0.17 -2.33"]}, "run_times": ["the ground state of a slab in VASP, in PBEsol and then r²SCAN and then HSE06, with its answer to a field (165 atoms): 3,718 s on 16 vCPUs (AMD EPYC).", "a core hole of a slab in VASP, in PBEsol and then r²SCAN and then HSE06, 10 runs (165 atoms): 2,134 to 5,082 s each on 16 vCPUs (AMD EPYC, Intel Xeon)."]}